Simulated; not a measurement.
{"formula": "ScCu8In3", "space_group": "R3m", "property": "electric field gradients and quadrupole couplings", "method": {"name": "r²SCAN", "program": "dft", "known_error": "In our tests on 74 crystals, 83 quadrupole couplings of various elements lay typically 10% from the measured ones, and within 25% four times in five, though small ones can be far off."}, "notes": ["The gradients are for atoms at rest. Vzz is the tensor's principal value of largest size. A coupling is the size of eQVzz/h, for the isotope's tabulated quadrupole moment Q (Stone, IAEA, INDC(NDS)-0833, 2021). A site's number counts its element's sites in the structure's order.", "Spin–orbit coupling is left out, which can move the gradients at and beside In. In our tests it moved some heavy elements' by next to nothing, and Bi's in Bi₂Se₃ by over half.", "At Sc, In1 and In3, a coarser mesh of k-points may change the gradient by up to a quarter, or by 0.04 × 10²¹ V/m² where it is small."], "caution": "Some of these results are doubtful; see the notes after them.", "values": {"sites": {"Sc": {"Vzz_1e21_V_per_m2": -0.99, "asymmetry": 0.0, "isotope": "45Sc", "quadrupole_coupling_size_MHz": 5.25, "highest_NQR_line_MHz": 1.12}, "Cu1": {"Vzz_1e21_V_per_m2": -6.15, "asymmetry": 0.0, "Vzz_axis": "along c", "isotope": "63Cu", "quadrupole_coupling_size_MHz": 32.7, "highest_NQR_line_MHz": 16.3}, "Cu2": {"Vzz_1e21_V_per_m2": -5.96, "asymmetry": 0.0, "Vzz_axis": "along c", "isotope": "63Cu", "quadrupole_coupling_size_MHz": 31.7, "highest_NQR_line_MHz": 15.9}, "Cu3": {"Vzz_1e21_V_per_m2": -5.58, "asymmetry": 0.0, "Vzz_axis": "at 38° to its shortest bond (to Cu)", "isotope": "63Cu", "quadrupole_coupling_size_MHz": 29.7, "highest_NQR_line_MHz": 14.8}, "Cu4": {"Vzz_1e21_V_per_m2": -6.43, "asymmetry": 0.04, "Vzz_axis": "at 33° to its shortest bond (to Cu)", "isotope": "63Cu", "quadrupole_coupling_size_MHz": 34.2, "highest_NQR_line_MHz": 17.1}, "In1": {"Vzz_1e21_V_per_m2": 6.47, "asymmetry": 0.0, "isotope": "115In", "quadrupole_coupling_size_MHz": 121, "highest_NQR_line_MHz": 20.1}, "In2": {"Vzz_1e21_V_per_m2": null}, "In3": {"Vzz_1e21_V_per_m2": -6.49, "asymmetry": 0.0, "isotope": "115In", "quadrupole_coupling_size_MHz": 121, "highest_NQR_line_MHz": 20.2}}}, "structure": {"cell": {"a": 4.971, "c": 24.454}, "sites": [["Sc", "3a", 0, 0, 0], ["Cu", "3a", 0, 0, 0.1868], ["Cu", "3a", 0, 0, 0.687], ["Cu", "9b", 0.1669, 0.8331, 0.2704], ["Cu", "9b", 0.1666, 0.8334, 0.7701], ["In", "3a", 0, 0, 0.3736], ["In", "3a", 0, 0, 0.4987], ["In", "3a", 0, 0, 0.8759]], "relaxed_in": "r²SCAN", "starting_structure": "a calculated one from the Alexandria database"}, "ground_state": {"method": "r²SCAN", "program": "dft", "energy_above_hull_meV_per_atom": 5, "magnetic_order": "none"}, "notes_on_the_results": {"notes": ["In 10²¹ V/m², Vzz comes out as +1.38 (asymmetry 0.00) at In2. That isn't given as a value, since it changes much with the k-points.", "By Löwdin's projections, Cu1's d orbitals hold 9.78 electrons, and dxy + dx²−y² − (dxz + dyz)/2 − dz² is −0.01, with z along the axis of Vzz; Cu2's d orbitals hold 9.74 electrons, and dxy + dx²−y² − (dxz + dyz)/2 − dz² is −0.01, with z along the axis of Vzz; Cu4's d orbitals hold 9.76 electrons, and dxy + dx²−y² − (dxz + dyz)/2 − dz² is −0.01, with z along the axis of Vzz. These counts move charge from anions to cations, so they compare only between sites with like neighbours, and to about 0.03 electron. A positive imbalance makes Vzz more positive, but uneven p orbitals, which aren't counted, often outweigh it."]}, "run_times": {"this_property": ["r²SCAN single point with electric field gradients (12 atoms, 1,323 k-points): 30 s on 16 vCPUs (AMD EPYC).", "r²SCAN single point with electric field gradients (12 atoms, 500 k-points): 52 s on 4 vCPUs (AMD EPYC).", "r²SCAN single point (12 atoms, 500 k-points): 68 s on 4 vCPUs (AMD EPYC).", "Together these used 16 vCPU-minutes."]}}